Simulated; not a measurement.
{"material": "amorphous Al₀.₉La₀.₁O₁.₅ on GaN", "family": "amorphous insulators on GaN and silicon carbide", "design": {"channel": "GaN", "host": "Al", "guest": "La", "share": 0.1, "nitrogen": 0}, "what": "one cell of amorphous Al₀.₉La₀.₁O₁.₅", "formula": "Al43La5O72", "method": "Quenched from the melt with the learned potential PET-MAD, which also gave the vibrations, and relaxed with its cell in r²SCAN (our DFT code). The gap with vibrations is from one snapshot, so its difference from the gap at rest is noisy. A gap is at Γ. It passes over one filled level for every 20 anions, and up to as many empty ones that are spread over fewer than ten atoms. Our DFT code is version 0.2.0, and VASP is version 6.6.1, in our patched build r10. PET-MAD gives forces in two ways, as the gradient of its energy and by a quicker direct prediction, which needn't agree with it. This cell was quenched with the gradient, and the glasses in the method's own check against measurements with the direct forces. The optical permittivity is from r²SCAN in VASP.", "check_against_measurements": {"summary": "Barriers for holes were compared with 18 photoemission values from three groups, mostly of simple oxides on GaN. A change of insulator within one group's values was 0.63 eV off, against 1.03 eV for predicting no change, but among the metal oxides alone it was hardly better than predicting no change. Barriers for electrons failed the same check (1.6 eV off, no better than no change), and oxynitrides, the interface's own dipole and the other properties are unchecked.", "properties": {"barrier for holes": {"bar": "missed, with an error in a change of 0.63 eV, where 0.5 was allowed and predicting no change gives 1.03", "least_change_taken_as_resolved": "0.65 eV"}}, "failed": {"barrier for electrons": "an error in a change of 1.63 eV, against a bar of 0.50 and 1.60 for predicting no change"}}, "known_limit": "Against 12 measured cases on GaN and SiC, ten of this method's conduction edges were within about 0.8 eV, as often high as low. MgO's was about 3 eV too low, and that of an oxide of Al and Ti 1.5 eV too high. So a change in the barrier for electrons between insulators was no better than predicting none.", "caveats": ["By our own rule, a cell is partly crystallised if its cations' strongest Bragg peak is over half a perfect crystal's. Glassy ones have 0.15 to 0.4 of it, and some lie between.", "The hybrid's gaps of these glasses can miss those of real films by about 2 eV either way. Silica's is 9.9 eV against a measured 8.9 (Afanas'ev and Stesmans, 2000), and MgO's barriers on GaN are 2.3 eV for holes and 0.1 for electrons, against a measured 1.2 and 2.8 (Supardan and colleagues, 2019)."], "quench_ps": 13.8, "partly_crystallised": false, "density_g_cm3": 3.242, "optical_permittivity_zz": 2.732, "gap_ev": {"r2scan": 4.402, "hse06": 5.487, "dielectric_dependent_pbe0": 7.38, "dielectric_dependent_pbe0_with_vibrations": 7.201}, "cations": {"Al": {"anions_around": 4.163, "median_bond_angstrom": 1.776}, "La": {"anions_around": 7.2, "median_bond_angstrom": 2.553}}, "largest_force_left_ev_angstrom": 0.051, "structure_from_learned_potential": {"lattice_angstrom": [[11.527, 0.0, 0.0], [0.0, 11.527, 0.0], [0.0, 0.0, 11.527]], "sites_fractional": [["Al", 0.0367, 0.4667, 0.5466], ["O", 0.4554, 0.5047, 0.9166], ["Al", 0.6345, 0.6334, 0.1029], ["O", 0.1686, 0.2695, 0.1323], ["O", 0.5401, 0.5551, 0.214], ["O", 0.7114, 0.8735, 0.8288], ["O", 0.1729, 0.0988, 0.9488], ["Al", 0.6983, 0.1169, 0.2737], ["O", 0.3386, 0.3262, 0.689], ["Al", 0.4346, 0.9916, 0.8484], ["O", 0.5203, 0.9678, 0.7161], ["La", 0.1866, 0.1768, 0.6429], ["O", 0.9188, 0.3907, 0.6179], ["O", 0.39, 0.7798, 0.5555], ["Al", 0.1964, 0.862, 0.2318], ["O", 0.8609, 0.6561, 0.8291], ["O", 0.76, 0.7058, 0.0309], ["O", 0.6127, 0.3288, 0.2904], ["O", 0.7213, 0.9414, 0.0748], ["O", 0.1769, 0.1267, 0.4244], ["O", 0.7366, 0.1818, 0.4223], ["O", 0.0472, 0.6298, 0.0475], ["O", 0.3225, 0.3067, 0.932], ["O", 0.1021, 0.0105, 0.7311], ["O", 0.3586, 0.2117, 0.3089], ["Al", 0.9903, 0.9521, 0.0516], ["Al", 0.7068, 0.332, 0.4023], ["O", 0.0423, 0.5925, 0.6399], ["Al", 0.9225, 0.5043, 0.2935], ["Al", 0.1636, 0.6031, 0.7404], ["Al", 0.0546, 0.871, 0.763], ["La", 0.8833, 0.5004, 0.9884], ["Al", 0.2544, 0.9896, 0.0411], ["O", 0.9416, 0.0899, 0.0009], ["O", 0.6088, 0.6121, 0.4459], ["O", 0.8167, 0.3091, 0.9429], ["Al", 0.6538, 0.9002, 0.6845], ["Al", 0.5544, 0.6662, 0.3128], ["O", 1.0, 0.2103, 0.3149], ["O", 0.9884, 0.171, 0.5579], ["O", 0.9608, 0.4106, 0.1733], ["Al", 0.8081, 0.9348, 0.4395], ["Al", 0.3282, 0.0956, 0.4049], ["O", 0.2186, 0.8672, 0.3864], ["Al", 0.3758, 0.4222, 0.0202], ["O", 0.5696, 0.1797, 0.5954], ["O", 0.8333, 0.3892, 0.345], ["O", 0.6896, 0.4857, 0.078], ["Al", 0.4639, 0.0944, 0.6456], ["O", 0.0145, 0.212, 0.7913], ["Al", 0.5786, 0.4879, 0.81], ["O", 0.4424, 0.7604, 0.3195], ["O", 0.0191, 0.5281, 0.4089], ["O", 0.1639, 0.7604, 0.7675], ["Al", 0.4652, 0.6995, 0.6558], ["Al", 0.1824, 0.5788, 0.9962], ["Al", 0.5406, 0.4913, 0.5239], ["Al", 0.7126, 0.6952, 0.5247], ["Al", 0.9936, 0.7088, 0.1606], ["Al", 0.3693, 0.8439, 0.4228], ["O", 0.5244, 0.9752, 0.9628], ["O", 0.7271, 0.434, 0.7755], ["Al", 0.8992, 0.2877, 0.2406], ["Al", 0.4588, 0.6608, 0.9269], ["Al", 0.0245, 0.109, 0.4239], ["O", 0.4263, 0.7484, 0.797], ["O", 0.5219, 0.7221, 0.0478], ["O", 0.9607, 0.8081, 0.6605], ["O", 0.3467, 0.0883, 0.5571], ["O", 0.8055, 0.5999, 0.6024], ["O", 0.0144, 0.9145, 0.9044], ["O", 0.4063, 0.4488, 0.4803], ["O", 0.7969, 0.1943, 0.1714], ["O", 0.7333, 0.986, 0.5766], ["O", 0.7782, 0.2159, 0.6914], ["O", 0.5582, 0.3233, 0.8273], ["O", 0.101, 0.7462, 0.2561], ["O", 0.9594, 0.9682, 0.4261], ["La", 0.5081, 0.9078, 0.175], ["Al", 0.7781, 0.4515, 0.6353], ["O", 0.2627, 0.4899, 0.0883], ["Al", 0.0445, 0.0799, 0.8668], ["Al", 0.4119, 0.2803, 0.8107], ["Al", 0.3062, 0.441, 0.5944], ["O", 0.8838, 0.6332, 0.2309], ["O", 0.4685, 0.3375, 0.1128], ["La", 0.1865, 0.3291, 0.2997], ["Al", 0.4426, 0.1963, 0.1826], ["O", 0.3053, 0.9272, 0.9001], ["O", 0.2946, 0.6799, 0.9559], ["O", 0.2876, 0.5752, 0.6625], ["O", 0.8127, 0.7837, 0.4563], ["O", 0.9217, 0.8438, 0.1349], ["O", 0.416, 0.9793, 0.3651], ["O", 0.6154, 0.632, 0.8601], ["O", 0.1217, 0.9596, 0.1295], ["O", 0.711, 0.1264, 0.9106], ["Al", 0.2412, 0.2122, 0.0194], ["Al", 0.2872, 0.7865, 0.8511], ["O", 0.6628, 0.7425, 0.2264], ["O", 0.5276, 0.5489, 0.6667], ["Al", 0.7103, 0.2749, 0.8295], ["O", 0.1274, 0.5263, 0.8629], ["Al", 0.5874, 0.417, 0.1738], ["O", 0.6211, 0.7645, 0.6264], ["Al", 0.7084, 0.1406, 0.5715], ["Al", 0.7341, 0.7243, 0.8797], ["Al", 0.9154, 0.6672, 0.6912], ["Al", 0.7714, 0.8179, 0.1443], ["O", 0.3995, 0.1288, 0.7863], ["O", 0.7352, 0.9745, 0.3134], ["O", 0.3143, 0.8814, 0.1379], ["O", 0.3478, 0.1143, 0.0832], ["O", 0.672, 0.4055, 0.5316], ["Al", 0.8174, 0.1753, 0.0156], ["La", 0.0438, 0.7734, 0.4519], ["O", 0.1651, 0.3866, 0.5476], ["Al", 0.6714, 0.9814, 0.9401], ["Al", 0.928, 0.2431, 0.6733], ["O", 0.5655, 0.1111, 0.2025]]}, "structure_after_r2scan": {"lattice_angstrom": [[11.606, 0.04, 0.185], [0.04, 11.532, 0.375], [0.185, 0.375, 11.521]], "sites_fractional": [["Al", 0.0384, 0.4742, 0.5448], ["O", 0.4562, 0.5029, 0.9171], ["Al", 0.6322, 0.614, 0.1125], ["O", 0.1426, 0.2636, 0.1058], ["O", 0.5478, 0.5299, 0.242], ["O", 0.7125, 0.8728, 0.8361], ["O", 0.1763, 0.0927, 0.9351], ["Al", 0.6742, 0.1398, 0.2558], ["O", 0.3428, 0.3282, 0.683], ["Al", 0.4392, 0.9895, 0.8464], ["O", 0.5214, 0.9691, 0.713], ["La", 0.192, 0.1825, 0.6323], ["O", 0.9193, 0.3974, 0.6192], ["O", 0.3985, 0.7851, 0.5584], ["Al", 0.2015, 0.8523, 0.2294], ["O", 0.8607, 0.6551, 0.8286], ["O", 0.7598, 0.6853, 0.0321], ["O", 0.623, 0.2862, 0.2991], ["O", 0.7159, 0.9136, 0.0823], ["O", 0.1726, 0.1184, 0.4273], ["O", 0.7771, 0.197, 0.46], ["O", 0.0516, 0.6258, 0.0548], ["O", 0.3268, 0.3053, 0.9284], ["O", 0.1065, 0.0111, 0.7226], ["O", 0.3454, 0.2088, 0.2912], ["Al", 0.9946, 0.9477, 0.046], ["Al", 0.7074, 0.3237, 0.4179], ["O", 0.0416, 0.594, 0.6406], ["Al", 0.91, 0.5121, 0.2953], ["Al", 0.159, 0.6027, 0.7413], ["Al", 0.0574, 0.8712, 0.7582], ["La", 0.8929, 0.4981, 0.984], ["Al", 0.2565, 0.9829, 0.0331], ["O", 0.9459, 0.0864, 0.9963], ["O", 0.6106, 0.6258, 0.4567], ["O", 0.8235, 0.3119, 0.939], ["Al", 0.6562, 0.9023, 0.6929], ["Al", 0.5472, 0.6529, 0.321], ["O", 0.9986, 0.2277, 0.3161], ["O", 0.9972, 0.1822, 0.5617], ["O", 0.9596, 0.4237, 0.1771], ["Al", 0.797, 0.9632, 0.4427], ["Al", 0.3221, 0.0935, 0.3983], ["O", 0.2149, 0.8564, 0.3848], ["Al", 0.3776, 0.413, 0.0173], ["O", 0.58, 0.189, 0.5999], ["O", 0.8123, 0.3991, 0.3327], ["O", 0.6858, 0.4691, 0.0875], ["Al", 0.4689, 0.1012, 0.6388], ["O", 0.0244, 0.2148, 0.7868], ["Al", 0.5809, 0.4899, 0.8134], ["O", 0.4363, 0.7498, 0.3225], ["O", 0.0015, 0.5334, 0.4086], ["O", 0.1654, 0.7587, 0.7691], ["Al", 0.4779, 0.7088, 0.6593], ["Al", 0.1819, 0.5722, 0.998], ["Al", 0.545, 0.5005, 0.5354], ["Al", 0.7133, 0.7099, 0.523], ["Al", 0.0002, 0.7084, 0.1615], ["Al", 0.3653, 0.838, 0.4215], ["O", 0.5269, 0.971, 0.9607], ["O", 0.7266, 0.438, 0.7736], ["Al", 0.8903, 0.2965, 0.2422], ["Al", 0.4615, 0.6564, 0.9307], ["Al", 0.0202, 0.1223, 0.4285], ["O", 0.4294, 0.7473, 0.7988], ["O", 0.5177, 0.6991, 0.0573], ["O", 0.9655, 0.8115, 0.658], ["O", 0.3589, 0.1012, 0.545], ["O", 0.8092, 0.6113, 0.5984], ["O", 0.0162, 0.913, 0.8994], ["O", 0.4165, 0.4659, 0.4828], ["O", 0.7998, 0.2011, 0.1678], ["O", 0.7399, 0.9926, 0.5922], ["O", 0.7851, 0.2164, 0.7092], ["O", 0.5594, 0.3225, 0.8307], ["O", 0.1014, 0.7406, 0.2579], ["O", 0.9491, 0.987, 0.4236], ["La", 0.5133, 0.8976, 0.1753], ["Al", 0.7802, 0.4599, 0.6319], ["O", 0.2599, 0.4729, 0.0893], ["Al", 0.0495, 0.0766, 0.8571], ["Al", 0.4161, 0.2793, 0.8044], ["Al", 0.3063, 0.4485, 0.5897], ["O", 0.8754, 0.6475, 0.2309], ["O", 0.4677, 0.3329, 0.1168], ["La", 0.1755, 0.3357, 0.2632], ["Al", 0.4291, 0.1843, 0.1663], ["O", 0.3093, 0.9212, 0.8961], ["O", 0.2942, 0.6728, 0.9582], ["O", 0.2817, 0.5713, 0.6657], ["O", 0.8051, 0.8085, 0.4501], ["O", 0.9221, 0.8379, 0.1273], ["O", 0.4051, 0.9758, 0.3553], ["O", 0.6167, 0.6317, 0.8619], ["O", 0.1243, 0.9477, 0.1216], ["O", 0.7157, 0.1256, 0.926], ["Al", 0.2303, 0.2079, 0.0041], ["Al", 0.2883, 0.7828, 0.8488], ["O", 0.6566, 0.7248, 0.2282], ["O", 0.5288, 0.5551, 0.674], ["Al", 0.7128, 0.2785, 0.8362], ["O", 0.1182, 0.5264, 0.8708], ["Al", 0.5858, 0.396, 0.1873], ["O", 0.6274, 0.771, 0.6332], ["Al", 0.7202, 0.1468, 0.5936], ["Al", 0.7335, 0.7199, 0.8831], ["Al", 0.9156, 0.6701, 0.6888], ["Al", 0.7788, 0.7842, 0.1456], ["O", 0.4039, 0.1292, 0.7818], ["O", 0.7072, 0.013, 0.3344], ["O", 0.3196, 0.8762, 0.1343], ["O", 0.3359, 0.1117, 0.0741], ["O", 0.6748, 0.4148, 0.5336], ["Al", 0.8268, 0.1761, 0.0154], ["La", 0.0267, 0.7921, 0.4457], ["O", 0.1686, 0.3979, 0.5414], ["Al", 0.6755, 0.9774, 0.95], ["Al", 0.9321, 0.2485, 0.6753], ["O", 0.5578, 0.1087, 0.1725]]}, "run_times": ["r²SCAN and HSE06 on the channel's crystal in our DFT code (4 atoms): 11 s on 16 vCPUs (Intel Xeon).", "melt and quench of the insulator on the channel with PET-MAD, 10 runs (302 atoms): 1,543 to 2,186 s each on 16 vCPUs (AMD EPYC).", "r²SCAN relaxation of the stack in our DFT code, 10 runs (392 atoms): 462 to 1,140 s each on 16 vCPUs (AMD EPYC, Intel Xeon).", "melt, quench and vibrations of the glass with PET-MAD, on its energy's gradient, 6 runs (120 atoms): 4,517 to 4,738 s each on 4 vCPUs (AMD EPYC).", "r²SCAN relaxation of the glass in our DFT code, 6 runs (120 atoms): 116 to 325 s each on 16 vCPUs (AMD EPYC, Intel Xeon).", "levels of the glass in our DFT code, once with HSE06 and twice with dielectric-dependent PBE0, 6 runs (120 atoms): 191 to 395 s each on 16 vCPUs (AMD EPYC, Intel Xeon)."]}